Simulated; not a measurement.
{"formula": "Ho2UO6", "space_group": "Immm", "property": "effective masses", "method": {"name": "r²SCAN without spin–orbit coupling or phonons, as the bare bands' conductivity masses, averaged over each edge's carriers at 300 K", "program": "Our DFT code and BoltzTraP2 26.3.1"}, "notes": ["A carrier's mass is the harmonic mean over directions.", "The distance to the next band is the least at one k-point, among the states within 0.1 eV of the edge.", "Real 4f levels, which are left out, can lie within the gap, and then take the place of a band edge.", "Values are capped at 50 mₑ. A heavier mass is only rough, and the interpolation's noise can make it far too light.", "In reality an actinide's 5f bands are much changed by spin–orbit coupling and by correlation, which are left out, so the figures for any edge that is made of them are only a rough guide.", "Coordinates of k are in the reciprocal axes of the conventional cell.", "The remaining notes are on the crystal's structure and ground state.", "Ho is calculated as trivalent, with its 4f electrons held in the core, so their moment and levels are left out. Its PAW file is pslibrary's, regenerated with an added f projector that was set by agreement with VASP.", "Where empty 5f levels set the gap, that in r²SCAN can be far narrower than a hybrid functional's, and we haven't tested it against measurement.", "With spin–orbit coupling a gap in r²SCAN is usually too narrow, so it needn't be nearer the real one than the gap without.", "The ground state's values with spin–orbit coupling are our DFT code's without it, plus the changes that VASP finds in r²SCAN, since our DFT code can't add it with our PAW files that hold 4f electrons in the core."], "caution": "Some of these results are doubtful; see the notes after them.", "structure": {"cell": {"a": 3.799, "b": 5.292, "c": 11.004}, "sites": [["Ho", "4i", 0, 0, 0.3331], ["U", "2a", 0, 0, 0], ["O", "4h", 0, 0.2654, 0.5], ["O", "8l", 0, 0.2421, 0.1572]], "relaxed_in": "r²SCAN", "starting_structure": "a calculated one from the Alexandria database"}, "values": {"electron_mass_mₑ": 3.6, "electron_masses_by_direction_mₑ": {"along a": 1.3, "along b": 23, "along c": "over 50"}, "electron_density_of_states_mass_mₑ": 9.8, "effective_density_of_conduction_states_at_300_K_per_cm3": 7.7e+20, "conduction_bottom_at": "zone-boundary point k = (0.5, 0, 0.5)", "distance_to_the_next_conduction_band_eV": 0.38, "hole_mass_mₑ": 1.4, "hole_masses_by_direction_mₑ": {"along a": 1.0, "along b": 1.7, "along c": 2.0}, "hole_density_of_states_mass_mₑ": 2.4, "effective_density_of_valence_states_at_300_K_per_cm3": 9.1e+19, "valence_top_at": "near k = (0.38, 0, 0)", "distance_to_the_next_valence_band_eV": 0.5}, "ground_state": {"method": "r²SCAN", "program": "our DFT code", "energy_above_hull_meV_per_atom": 0, "magnetic_order_without_4f_moments": "none"}, "notes_on_the_results": {"notes": ["Electrons, whose edge lies at the zone-boundary point k = (0.5, 0, 0.5): 1.26 mₑ along a, 22.7 along b and 1500 along c, with a harmonic mean of 3.59. Their density-of-states mass, with all bands and valleys, is 9.84 mₑ. At the edge's own wavevector, the next band lies 0.53 eV higher. Among the states within 0.1 eV of the edge, that vertical distance falls to about 0.38 eV.", "The remaining notes are on the crystal's structure and ground state.", "The ground state's band edges weren't searched for again with spin–orbit coupling, so its gap with that may be too wide."], "on_the_method": {"known_error": "We have no test on bands as narrow as its electrons', whose masses depend strongly on the functional, and whose real carriers often hop as small polarons."}}, "run_times": {"this_property": ["Our DFT code, r²SCAN single point with band energies, 2 runs (9 atoms, 72 k-points): 7 s (bands at 1 k-point) and 10 s (bands at 93 k-points) on 4 vCPUs (Intel Xeon).", "Our DFT code, r²SCAN single point with band energies, 4 runs (9 atoms, 72 k-points): from 9 s to 17 s (both of those: bands at 320 k-points) on 16 vCPUs (Intel Xeon), summing to 48 s.", "BoltzTraP2, band interpolation and Boltzmann transport (9 atoms, 4 bands, 584 irreducible k-points): 8 s on 4 vCPUs (AMD EPYC).", "Together these used 14 vCPU-minutes."]}}